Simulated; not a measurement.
{"formula": "Ca2Pd3ZnSi4", "space_group": "P-4m2", "property": "electric field gradients and quadrupole couplings", "method": {"name": "r²SCAN", "program": "our DFT code", "known_error": "In our tests on 74 crystals, 83 quadrupole couplings of various elements lay typically 10% from the measured ones, and within 25% four times in five, though small ones can be far off."}, "notes": ["The gradients are for atoms at rest. Vzz is the tensor's principal value of largest size. A coupling is the size of eQVzz/h, for the isotope's tabulated quadrupole moment Q (Stone, IAEA, INDC(NDS)-0833, 2021). A site's number counts its element's sites in the structure's order."], "caution": "Some of these results are doubtful; see the notes after them.", "structure": {"cell": {"a": 4.141, "c": 10.178}, "sites": [["Ca", "2g", 0, 0.5, 0.25], ["Pd", "1a", 0, 0, 0], ["Pd", "2g", 0, 0.5, 0.6253], ["Zn", "1b", 0.5, 0.5, 0], ["Si", "1c", 0.5, 0.5, 0.5], ["Si", "1d", 0, 0, 0.5], ["Si", "2g", 0, 0.5, 0.8633]], "relaxed_in": "r²SCAN", "starting_structure": "a calculated one from the Alexandria database"}, "values": {"sites": {"Ca": {"Vzz_1e21_V_per_m2": 1.29, "asymmetry": 0.34, "isotope": "43Ca", "quadrupole_coupling_size_MHz": 1.27, "highest_NQR_line_MHz": 0.268}, "Pd1": {"Vzz_1e21_V_per_m2": -0.42, "asymmetry": 0.0, "isotope": "105Pd", "quadrupole_coupling_size_MHz": 6.74, "highest_NQR_line_MHz": 2.02}, "Pd2": {"Vzz_1e21_V_per_m2": -2.23, "asymmetry": 0.11, "isotope": "105Pd", "quadrupole_coupling_size_MHz": 35.6, "highest_NQR_line_MHz": 10.7}, "Zn": {"Vzz_1e21_V_per_m2": -1.19, "asymmetry": 0.0, "Vzz_axis": "along c", "isotope": "67Zn", "quadrupole_coupling_size_MHz": 3.51, "highest_NQR_line_MHz": 1.05}, "Si1": {"Vzz_1e21_V_per_m2": -2.94, "asymmetry": 0.0}, "Si2": {"Vzz_1e21_V_per_m2": -2.89, "asymmetry": 0.0}, "Si3": {"Vzz_1e21_V_per_m2": -0.28, "asymmetry": 0.62}}}, "ground_state": {"method": "r²SCAN", "program": "our DFT code", "energy_above_hull_meV_per_atom": 53, "magnetic_order": "none"}, "notes_on_the_results": {"notes": ["At Zn, a coarser mesh of k-points changes the gradient by 6%.", "The gradient at Pd1 and Pd2 is what is left of large parts that cancel. In our repeats of gradients over 0.3 × 10²¹ V/m² that passed our other checks, our DFT code's and VASP's sizes differed by over a quarter at 3 of 36 sites of Pd and 12 of 55 of Pt.", "At Ca, Pd1, Pd2, Si1, Si2 and Si3, a coarser mesh of k-points may change the gradient by up to a quarter, or by 0.04 × 10²¹ V/m² where it is small."]}, "run_times": {"this_property": ["Our DFT code, r²SCAN single point with electric field gradients (10 atoms, 2,250 k-points): 27 s on 16 vCPUs (AMD EPYC).", "Our DFT code, r²SCAN single point with electric field gradients (10 atoms, 1,024 k-points): 31 s on 4 vCPUs (AMD EPYC).", "Together these used 9.3 vCPU-minutes."]}}